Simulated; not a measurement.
{"formula": "BaAl2Si2O8", "space_group": "P-3m1", "property": "effective masses", "method": {"name": "r²SCAN without spin–orbit coupling or phonons, as the bare bands' conductivity masses, averaged over each edge's carriers at 300 K", "program": "The DFT code and BoltzTraP2 26.3.1", "known_error": "In our tests against HSE06 with spin–orbit coupling, r²SCAN's mean masses were 8% off for the electrons of 12 semiconductors and 13% off for the holes of nine, which were mostly too light."}, "notes": ["A carrier's mass is the harmonic mean over directions.", "The distance to the next band is the least at one k-point, among the states within 0.1 eV of the edge.", "The remaining notes are on the crystal's structure and ground state.", "The gap in r²SCAN is typically 20 to 30% too narrow, by our tests."], "values": {"electron_mass_mₑ": 0.58, "electron_masses_by_direction_mₑ": {"in the ab plane": 0.59, "along c": 0.57}, "electron_density_of_states_mass_mₑ": 0.57, "effective_density_of_conduction_states_at_300_K_per_cm3": 1.1e+19, "conduction_bottom_at": "Γ", "distance_to_the_next_conduction_band_eV": 1.88, "hole_mass_mₑ": 2.0, "hole_masses_by_direction_mₑ": {"in the ab plane": 1.4, "along c": 22}, "hole_density_of_states_mass_mₑ": 3.7, "effective_density_of_valence_states_at_300_K_per_cm3": 1.8e+20, "valence_top_at": "Γ", "distance_to_the_next_valence_band_eV": 0.07}, "structure": {"cell": {"a": 5.373, "c": 7.719}, "sites": [["Ba", "1a", 0, 0, 0], ["Al", "2d", "1/3", "2/3", 0.2926], ["Si", "2d", "1/3", "2/3", 0.7196], ["O", "2d", "1/3", "2/3", 0.5136], ["O", "6i", 0.4951, 0.5049, 0.7992]], "relaxed_in": "r²SCAN", "starting_structure": "a calculated one from the Materials Project"}, "ground_state": {"method": "r²SCAN", "program": "dft", "energy_above_hull_meV_per_atom": 19, "magnetic_order": "none"}, "notes_on_the_results": {"notes": ["The remaining notes are on the crystal's structure and ground state.", "The crystal lies 19 meV per atom above another structure of this formula, a measured one (COD 9010021) in space group P2_1/c."]}, "run_times": {"this_property": ["r²SCAN single point with band energies (13 atoms, 75 k-points, bands at 38 k-points): 11 s on 4 vCPUs (AMD EPYC).", "r²SCAN single point with band energies, 4 runs (13 atoms, 75 k-points): from 6 s (bands at 96 k-points) to 8 s (bands at 320 k-points) on 16 vCPUs (AMD EPYC), summing to 29 s.", "BoltzTraP2, band interpolation and Boltzmann transport (13 atoms, 5 bands, 261 irreducible k-points): 11 s on 4 vCPUs (AMD EPYC).", "Together these used 9.2 vCPU-minutes."]}}